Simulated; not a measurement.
{"formula": "La3CBr5", "space_group": "C2/c", "property": "orbital make-up of the electronic states", "method": {"name": "r²SCAN+rVV10, with Löwdin's projections of the states", "program": "our DFT code", "known_error": "In our tests on 61 crystals, our DFT code and VASP agreed within 0.05 eV on a centre and 1 point on a share nine times in ten, but another choice of orbitals often changes a share by 10 to 60% of itself, and typically moves a centre by 0.1 eV, or by 0.3 for an early metal's d and 0.7 for a metal's p."}, "notes": ["Our DFT code projects the states on free atoms' orbitals, made orthogonal by Löwdin's method, and our own script averages over energy, so counts and shares are approximate.", "A shell's centre is the mean energy of the middle 80% of its filled states, over all its element's atoms, and its marks are the means around their 10% and 90% points. Its count includes its share of the bonds, so a formally empty shell has one too.", "Energies are from the valence-band top, and states are counted down to −12 eV, or −17 for La 5d, C 2p and Br 4p. A shell may have gaps between its marks, so its centre is a mean and needn't be a level. Weight in a distant band can pull a mark far out, and the centre too.", "The shares of the highest filled and the lowest empty state are means over any states that are degenerate with them. Those within 0.3 eV can differ, since a flatter band nearby can outweigh that state.", "The rest of the states lies in shells that aren't named, such as most elements' outer s, or in no orbital, as between the atoms. Most metals' empty p shells aren't projected on, so their neighbours' counts and shares take in part of that weight.", "The d shell of La is wide enough to take in part of the neighbours' states, so its weight in the filled states can be too high.", "The f shell of La is empty in the free atom, so its count is mixed in from other states, and its weight in the filled states depends much on the projection.", "r²SCAN puts the empty f levels of La too low, so their share of the lowest empty states can be too high.", "These states are calculated without spin–orbit coupling, which would split Br 4p.", "The remaining notes are on the crystal's structure and ground state.", "The gap of a halide in r²SCAN+rVV10 is typically 25 to 35% too narrow, by our tests."], "caution": "The crystal's structure or ground state is in some doubt; see the notes after the results.", "values": {"filled_shells": {"La 5d": {"electrons_per_atom": 1.8, "centre_eV": null, "lower_mark_eV": null, "upper_mark_eV": -0.1}, "La 4f": {"electrons_per_atom": 0.2, "centre_eV": -1.18, "lower_mark_eV": -4.4, "upper_mark_eV": -0.1}, "C 2p": {"electrons_per_atom": 3.2, "centre_eV": -0.3, "lower_mark_eV": -5.8, "upper_mark_eV": -0.1}, "Br 4p": {"electrons_per_atom": 5.4, "centre_eV": -3.32, "lower_mark_eV": -4.4, "upper_mark_eV": -2.3}}, "shares_within_0.3_eV_of_the_valence_band_top_percent": {"C 2p": 48, "La 5d": 30, "Br 4p": 9, "La 4f": 8, "the rest": 5}, "shares_within_0.3_eV_of_the_conduction_band_bottom_percent": {"La 5d": 67, "La 4f": 23, "Br 4p": 3, "C 2p": 1, "the rest": 7}, "shares_of_the_highest_filled_state_percent": {"C 2p": 49, "La 5d": 26, "Br 4p": 11, "La 4f": 10, "the rest": 4}, "shares_of_the_lowest_empty_state_percent": {"La 5d": 71, "La 4f": 17, "Br 4p": 3, "the rest": 9}}, "structure": {"cell": {"a": 14.189, "b": 10.874, "c": 14.583, "beta": 106.74}, "sites": [["La", "8f", 0.1398, 0.477, 0.4059], ["La", "8f", 0.1488, 0.1388, 0.1749], ["La", "8f", 0.1516, 0.1671, 0.9124], ["C", "8f", 0.2463, 0.359, 0.9208], ["Br", "4a", 0, 0, 0], ["Br", "4e", 0, 0.3032, 0.25], ["Br", "4e", 0, 0.642, 0.25], ["Br", "4e", 0, 0.9777, 0.25], ["Br", "8f", 0.0396, 0.3411, 0.019], ["Br", "8f", 0.2281, 0.1107, 0.4068], ["Br", "8f", 0.2392, 0.1231, 0.728]], "relaxed_in": "r²SCAN+rVV10", "starting_structure": "a calculated one from the Materials Project"}, "ground_state": {"method": "r²SCAN+rVV10", "program": "our DFT code", "energy_above_hull_meV_per_atom": 0, "magnetic_order": "none"}, "notes_on_the_results": {"notes": ["Part of La 5d lies far down, among the s bands, which pull its lower mark down to −11.2 eV, and can pull its centre too, which comes out at −2.90 eV, so neither is given as a value.", "The remaining notes are on the crystal's structure and ground state.", "Learned potentials relaxed some other structures of this formula and put them higher, and DFT didn't calculate them, so one may still be lower."]}, "run_times": {"this_property": ["Our DFT code, r²SCAN+rVV10 single point with density of states (36 atoms, 3×3×3 k-mesh, 196-point k-mesh for the density of states): 2.6 min on 16 vCPUs (AMD EPYC)."]}}